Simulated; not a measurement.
{"formula": "YNi3As2", "space_group": "P-3m1", "property": "orbital make-up of the electronic states", "method": {"name": "r²SCAN, with Löwdin's projections of the states", "program": "our DFT code", "known_error": "In our tests on 61 crystals, our DFT code and VASP agreed within 0.05 eV on a centre and 1 point on a share nine times in ten, but another choice of orbitals often changes a share by 10 to 60% of itself, and typically moves a centre by 0.1 eV, or by 0.3 for an early metal's d and 0.7 for a metal's p."}, "notes": ["Our DFT code projects the states on free atoms' orbitals, made orthogonal by Löwdin's method, and our own script averages over energy, so counts and shares are approximate.", "A shell's centre is the mean energy of the middle 80% of its filled states, over all its element's atoms, and its marks are the means around their 10% and 90% points. Its count includes its share of the bonds, so a formally empty shell has one too.", "Energies are from the Fermi level, and states are counted down to −12 eV, or −17 for Y 4d, As 4s and As 4p. A shell may have gaps between its marks, so its centre is a mean and needn't be a level. Weight in a distant band can pull a mark far out, and the centre too.", "Densities of states are of both spins, and are converged to about 5%, except beside narrow peaks and in dips. Those at the Fermi level are averaged over about 0.1 eV, so beside a steep edge they take in its tail.", "The rest of the states lies in shells that aren't named, such as most elements' outer s, or in no orbital, as between the atoms. Most metals' empty p shells aren't projected on, so their neighbours' counts and shares take in part of that weight.", "The d shell of Y is wide enough to take in part of the neighbours' states, so its weight in the filled states and at the Fermi level can be too high."], "values": {"filled_shells": {"Y 4d": {"electrons_per_atom": 2.3, "centre_eV": -3.06, "lower_mark_eV": null, "upper_mark_eV": -0.4}, "Ni 3d": {"electrons_per_atom": 8.9, "centre_eV": -2.13, "lower_mark_eV": -4.1, "upper_mark_eV": -0.8}, "As 4s": {"electrons_per_atom": 1.6, "centre_eV": -12.45, "lower_mark_eV": -13.4, "upper_mark_eV": -9.1}, "As 4p": {"electrons_per_atom": 3.9, "centre_eV": -4.76, "lower_mark_eV": -6.7, "upper_mark_eV": -1.6}}, "states_at_the_fermi_level_per_eV_per_atom": 0.54, "mean_states_per_eV_per_atom_in_ranges_from_the_fermi_level": {"−1.5 to 0 eV": 1.16, "−0.3 to 0 eV": 0.59, "0 to 0.3 eV": 0.53, "0 to 1.5 eV": 0.35}, "shares_at_the_fermi_level_percent": {"Ni 3d": 57, "Y 4d": 18, "As 4p": 17, "As 4s": 2, "the rest": 6}, "states_at_the_fermi_level_per_eV_per_atom_of_its_element": {"Y 4d": 0.59, "Ni 3d": 0.62, "As 4s": 0.03, "As 4p": 0.27}}, "structure": {"cell": {"a": 3.979, "c": 6.49}, "sites": [["Y", "1a", 0, 0, 0], ["Ni", "1b", 0, 0, 0.5], ["Ni", "2d", "1/3", "2/3", 0.3398], ["As", "2d", "1/3", "2/3", 0.718]], "relaxed_in": "r²SCAN", "starting_structure": "a calculated one from the Open Quantum Materials Database"}, "ground_state": {"method": "r²SCAN", "program": "our DFT code", "energy_above_hull_meV_per_atom": 60, "magnetic_order": "none"}, "notes_on_the_results": {"notes": ["Part of Y 4d lies far down, among the s bands, which pull its lower mark down to −9.4 eV, so that isn't given as a value.", "Within 1.5 eV of the Fermi level the density of states, per eV and atom and averaged over about 0.1 eV, is highest (2.34) at −1.35 eV. It stays above half of that from −1.68 to −0.98 eV, which reaches beyond those 1.5 eV. Within 1.5 eV of the Fermi level it is lowest (0.11) at +1.25 eV.", "The remaining notes are on the crystal's structure and ground state.", "Another structure of this formula, one from Alexandria in space group C2/m, lies 54 meV per atom below the crystal."]}, "run_times": {"this_property": ["Our DFT code, r²SCAN single point with density of states (6 atoms, 600 k-points, 3,610-point k-mesh for the density of states): 11 s on 16 vCPUs (AMD EPYC)."]}}